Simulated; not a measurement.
{"material": "amorphous Sn₅₈Al₂₃In₁₉ oxide", "nominal_atomic_percent": {"Al": 8.24, "In": 6.81, "O": 64.16, "Sn": 20.79}, "how_its_cells_were_made": "The learned potential PET-MAD-S 1.6 cooled 6 melts of about 101 atoms (starting temperature 3500 to 3600 K) at 76 to 80 K/ps, with its pressure corrected to DFT's, to 45% of their starting temperature, and then to 300 K in a few ps. VASP, in r²SCAN+rVV10 without spin, then relaxed each glass's atoms and volume at 0 K. Springs kept the hot anions from pairing. So fast a quench leaves more disorder than a real glass has, and the composition may really crystallise or unmix.", "cell": "Number 4 of 6. One cell's values scatter about the glass's.", "atoms_in_the_cell": {"Al": 8, "In": 6, "O": 63, "Sn": 21}, "structure": {"method": "A learned potential's quench, last relaxed in r²SCAN+rVV10 by our DFT code.", "cubic_cell_side_angstrom": 10.615, "positions_angstrom": {"Al": [[6.02, 9.24, 1.81], [7.21, 4.58, 4.64], [10.56, 4.39, 3.23], [3.76, 8.63, 10.51], [1.37, 7.46, 1.69], [8.54, 5.83, 1.86], [3.3, 4.95, 2.96], [6.1, 6.66, 3.48]], "In": [[6.09, 9.5, 4.86], [5.26, 3.5, 8.49], [6.5, 6.94, 9.91], [10.12, 6.79, 9.67], [2.53, 4.57, 6.48], [2.77, 5.35, 9.93]], "O": [[8.33, 7.96, 9.27], [3.75, 2.99, 3.35], [6.5, 10.52, 6.64], [2.36, 9.31, 4.14], [5.94, 5.69, 5.07], [1.73, 5.79, 8.06], [4.12, 1.33, 7.76], [9.38, 4.68, 9.54], [3.24, 3.31, 9.21], [3.19, 7.48, 9.39], [0.96, 2.66, 0.28], [8.56, 4.82, 5.72], [5.29, 8.18, 0.62], [4.75, 10.34, 2.38], [9.05, 10.2, 7.75], [4.93, 5.38, 9.94], [3.18, 5.39, 4.69], [9.18, 7.27, 1.06], [6.94, 7.89, 6.04], [3.16, 9.62, 7.18], [3.77, 7.33, 6.44], [10.15, 6.03, 3.59], [0.27, 8.44, 2.73], [1.25, 0.76, 8.59], [2.58, 6.7, 2.68], [7.18, 5.58, 0.74], [10.31, 9.87, 0.52], [7.01, 3.04, 7.36], [8.53, 2.01, 1.6], [3.38, 4.25, 1.15], [1.28, 7.53, 5.72], [5.66, 8.15, 8.31], [1.57, 1.06, 3.01], [6.89, 2.94, 4.11], [0.81, 0.35, 5.72], [6.61, 3.21, 10.09], [5.76, 2.29, 1.59], [9.49, 8.32, 5.49], [10.04, 2.83, 3.91], [7.36, 10.09, 1.01], [1.59, 4.2, 2.89], [6.94, 5.72, 8.1], [0.47, 8.49, 8.61], [2.44, 8.83, 1.07], [4.91, 7.97, 3.99], [7.1, 8.26, 2.85], [9.64, 4.45, 1.69], [5.05, 5.49, 2.57], [8.84, 1.32, 5.61], [6.8, 0.41, 3.63], [9.65, 2.77, 7.55], [1.11, 6.37, 0.33], [9.42, 10.39, 3.39], [7.59, 5.64, 3.3], [4.46, 4.82, 7.19], [6.57, 0.62, 9.06], [8.96, 1.49, 9.71], [4.37, 0.57, 4.91], [2.03, 2.52, 6.25], [0.55, 4.5, 5.69], [3.1, 1.17, 0.85], [3.98, 10.2, 9.75], [9.53, 6.45, 7.45]], "Sn": [[0.28, 9.44, 4.52], [5.55, 4.33, 0.96], [9.69, 3.11, 0.18], [10.35, 10.35, 9.28], [8.45, 1.58, 3.63], [9.04, 9.1, 1.84], [7.91, 1.26, 7.46], [10.18, 6.27, 5.53], [8.49, 4.48, 7.72], [2.21, 2.64, 1.89], [2.86, 1.39, 9.5], [3.04, 7.38, 4.53], [0.02, 2.43, 5.84], [5.12, 10.1, 8.09], [5.26, 1.75, 3.48], [2.18, 7.8, 7.69], [2.82, 0.69, 6.17], [7.11, 1.37, 0.25], [8.44, 8.28, 7.29], [2.77, 10.29, 2.37], [5.54, 6.52, 6.85]]}}, "density": {"method": "The volume that VASP's r²SCAN+rVV10 gave after the learned potential's quench.", "known_error": "It was 4% from the measured density (root mean square) in 45 oxide glasses and dense films.", "g_per_cm3": 6.12}, "thermal_conductivity": {"method": "Calculated by the harmonic theory of Allen and Feldman, in r²SCAN+rVV10 without spin, by our plane-wave PAW DFT code. That relaxed the cell's atoms again at its volume, to 0.003 eV/Å, and found its force constants by perturbation theory, at 500 eV and Γ. They were interpolated to 4×4×4 wavevectors, with the long-ranged forces of the Born charges. A mode's diffusivity sums its couplings to the others by the heat flux, and we gave that sum's delta function a Gaussian's standard deviation of 1.2 meV, which is four spacings of the lower half of the modes. The modes have Bose–Einstein statistics, and the structure is frozen at every temperature. Anharmonicity, the long free paths of sound waves, any electrons' heat and a film's interfaces are left out.", "known_error": "It usually reads low, and it failed its check on films. For about 55 bulk oxide glasses at room temperature, it gave a median 0.8 of the measured value, and 0.65 to 1.1 for eight in ten. About a quarter of those were measured as diffusivities, which we multiplied by our own heat capacities. For 19 oxide and nitride films the median was 0.8 too, but that range was 0.5 to 1.6, and it predicted the changes between one laboratory's films no better than assuming none. In–Zn and In–Ga–Zn oxides read 0.45 to 0.75, and no oxide of Hf or Zr could be checked. Other temperatures are nearly unchecked, and the cold values can be much lower still, as Si₃N₄'s was at 100 K.", "at_300_k_w_per_m_k": 0.883, "along_x_y_and_z_at_300_k_w_per_m_k": [0.914, 0.889, 0.845], "by_temperature_w_per_m_k": {"100 K": 0.452, "150 K": 0.62, "200 K": 0.739, "250 K": 0.823, "300 K": 0.883, "400 K": 0.957, "500 K": 0.998, "600 K": 1.02}}, "dielectric_response": {"method": "Perturbation theory in r²SCAN+rVV10 by our DFT code, on a shifted 2×2×2 mesh, with the ions' part from the harmonic modes at Γ. One soft mode can dominate that part in a cell.", "known_error": "These weren't themselves checked against measurements. In 356 oxide cells both constants were a median 2% above those of a method in VASP, whose static constant erred by about 25% against measured oxides. That one was 1.6 to 1.8 times too high for five of nine films with much La or Zr, and only 0.4 to 0.6 of the four highest measured constants, those of Nb₂O₅, SrTa₂O₆, LaLuO₃ and a bismuth borate.", "electronic_dielectric_constant": 4.06, "static_dielectric_constant": 16.8, "mean_born_charges_e": {"Al": 2.96, "In": 3.4, "O": -2.06, "Sn": 4.07}}, "run_times": ["r²SCAN+rVV10 relaxation, perturbation theory with a field and Allen–Feldman sums in our DFT code (98 atoms): 574 s on 16 vCPUs (AMD EPYC)."]}